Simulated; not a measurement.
{"series": "dissociative adsorption, as the top layers change (reaction: GeH₄(g) → GeH₃* + H*; crystal: Si; face: (001)-2×1; cover of the other sites: none; site: the two atoms of one dimer)", "what_changes": "the top layers", "about": "These values are gathered from the members' own records, and the series may have further members that aren't given here. A pair of members is compared in the methods that have both. The methods disagree on it if two put it in opposite orders, each by more than any stated margin, and it's otherwise too close to tell if one is within that margin. Signs are counted likewise. A percentage is null where the mean size is within the margin. Agreement between methods doesn't show that they're right.", "quantities": [{"quantity": "the barrier from the lowest earlier minimum on the surface to the saddle, in eV", "methods_and_checks": ["Plane-wave PAW DFT on slabs in the DFT code, with no zero-point terms. A learned potential proposed the structures, r²SCAN+rVV10 converged them, and any other method is a single point on those. This sort of step missed our check against measurements. Against 3 measured activation energies of hydrides' and HCl's sticking on Si(001) and Ge(001), with zero-point terms added and the lowest of our mechanisms for each, r²SCAN+rVV10 was off by 0.33 eV on average (98% of their mean size), and too low in each. On the same structures the error was 0.26 eV (77%) in HSE06-D3(BJ), 0.21 eV (62%) in rev-vdW-DF2, 0.19 eV (57%) in RPBE. An apparent activation energy of sticking is only a rough measure of the saddle's energy from the gas. RPBE has no dispersion term, so can put a state that dispersion binds, as it does a large adsorbed molecule, far too high. The methods' agreement is therefore also counted without it."], "members": [{"member": "the crystal's own, at the two atoms of one dimer (bare Si and bare Si)", "r²SCAN+rVV10": 0.32, "HSE06-D3(BJ)": 0.33, "rev-vdW-DF2": 0.34, "RPBE": 0.34}, {"member": "with its top layer of Ge, at the two atoms of one dimer (bare Ge and bare Ge)", "r²SCAN+rVV10": 0.61, "HSE06-D3(BJ)": 0.67, "rev-vdW-DF2": 0.68, "RPBE": 0.71}, {"member": "with its top three layers of Ge, at the two atoms of one dimer (bare Ge and bare Ge)", "note": "Its own record says why its value may be off, so it's left out here."}, {"member": "with its top two layers of Ge, at the two atoms of one dimer (bare Ge and bare Ge)", "r²SCAN+rVV10": 0.75, "HSE06-D3(BJ)": 0.86, "rev-vdW-DF2": 0.84, "RPBE": 0.78}], "agreement": {"margin": 0.03, "all methods but RPBE": {"on_each_member's_sign": {"agree": 3, "disagree": 0}, "on_each_pair's_order": {"agree": 3, "disagree": 0}}, "all methods": {"on_each_member's_sign": {"agree": 3, "disagree": 0}, "on_each_pair's_order": {"agree": 3, "disagree": 0}}, "HSE06-D3(BJ) against r²SCAN+rVV10": {"on_each_member's_sign": {"agree": 3, "disagree": 0}, "on_each_pair's_order": {"agree": 3, "disagree": 0}, "mean_difference": 0.06, "mean_absolute_difference_as_percent_of_the_mean_size": 10.7, "mean_absolute_difference_in_changes_between_members_as_percent_of_their_mean_size": 23.3}, "rev-vdW-DF2 against r²SCAN+rVV10": {"on_each_member's_sign": {"agree": 3, "disagree": 0}, "on_each_pair's_order": {"agree": 3, "disagree": 0}, "mean_difference": 0.06, "mean_absolute_difference_as_percent_of_the_mean_size": 10.7, "mean_absolute_difference_in_changes_between_members_as_percent_of_their_mean_size": 16.3}, "RPBE against r²SCAN+rVV10": {"on_each_member's_sign": {"agree": 3, "disagree": 0}, "on_each_pair's_order": {"agree": 3, "disagree": 0}, "mean_difference": 0.05, "mean_absolute_difference_as_percent_of_the_mean_size": 8.9, "mean_absolute_difference_in_changes_between_members_as_percent_of_their_mean_size": 18.6}}}, {"quantity": "the largest rise on the whole way from the reactants to the products, any desorption included, in eV", "methods_and_checks": ["Plane-wave PAW DFT on slabs in the DFT code, with no zero-point terms. A learned potential proposed the structures, r²SCAN+rVV10 converged them, and any other method is a single point on those. This sort of step missed our check against measurements. Against 3 measured activation energies of hydrides' and HCl's sticking on Si(001) and Ge(001), with zero-point terms added and the lowest of our mechanisms for each, r²SCAN+rVV10 was off by 0.33 eV on average (98% of their mean size), and too low in each. On the same structures the error was 0.26 eV (77%) in HSE06-D3(BJ), 0.21 eV (62%) in rev-vdW-DF2, 0.19 eV (57%) in RPBE. An apparent activation energy of sticking is only a rough measure of the saddle's energy from the gas. RPBE has no dispersion term, so can put a state that dispersion binds, as it does a large adsorbed molecule, far too high. The methods' agreement is therefore also counted without it."], "members": [{"member": "the crystal's own, at the two atoms of one dimer (bare Si and bare Si)", "r²SCAN+rVV10": 0.32, "HSE06-D3(BJ)": 0.33, "rev-vdW-DF2": 0.34, "RPBE": 0.34}, {"member": "with its top layer of Ge, at the two atoms of one dimer (bare Ge and bare Ge)", "r²SCAN+rVV10": 0.61, "HSE06-D3(BJ)": 0.67, "rev-vdW-DF2": 0.68, "RPBE": 0.74}, {"member": "with its top three layers of Ge, at the two atoms of one dimer (bare Ge and bare Ge)", "note": "Its own record says why its value may be off, so it's left out here."}, {"member": "with its top two layers of Ge, at the two atoms of one dimer (bare Ge and bare Ge)", "r²SCAN+rVV10": 0.75, "HSE06-D3(BJ)": 0.86, "rev-vdW-DF2": 0.84, "RPBE": 0.85}], "agreement": {"margin": 0.03, "all methods but RPBE": {"on_each_member's_sign": {"agree": 3, "disagree": 0}, "on_each_pair's_order": {"agree": 3, "disagree": 0}}, "all methods": {"on_each_member's_sign": {"agree": 3, "disagree": 0}, "on_each_pair's_order": {"agree": 3, "disagree": 0}}, "HSE06-D3(BJ) against r²SCAN+rVV10": {"on_each_member's_sign": {"agree": 3, "disagree": 0}, "on_each_pair's_order": {"agree": 3, "disagree": 0}, "mean_difference": 0.06, "mean_absolute_difference_as_percent_of_the_mean_size": 10.7, "mean_absolute_difference_in_changes_between_members_as_percent_of_their_mean_size": 23.3}, "rev-vdW-DF2 against r²SCAN+rVV10": {"on_each_member's_sign": {"agree": 3, "disagree": 0}, "on_each_pair's_order": {"agree": 3, "disagree": 0}, "mean_difference": 0.06, "mean_absolute_difference_as_percent_of_the_mean_size": 10.7, "mean_absolute_difference_in_changes_between_members_as_percent_of_their_mean_size": 16.3}, "RPBE against r²SCAN+rVV10": {"on_each_member's_sign": {"agree": 3, "disagree": 0}, "on_each_pair's_order": {"agree": 3, "disagree": 0}, "mean_difference": 0.0833, "mean_absolute_difference_as_percent_of_the_mean_size": 14.9, "mean_absolute_difference_in_changes_between_members_as_percent_of_their_mean_size": 25.6}}}, {"quantity": "the saddle's energy from the gas, in eV", "methods_and_checks": ["Plane-wave PAW DFT on slabs in the DFT code, with no zero-point terms. A learned potential proposed the structures, r²SCAN+rVV10 converged them, and any other method is a single point on those. This sort of step missed our check against measurements. Against 3 measured activation energies of hydrides' and HCl's sticking on Si(001) and Ge(001), with zero-point terms added and the lowest of our mechanisms for each, r²SCAN+rVV10 was off by 0.33 eV on average (98% of their mean size), and too low in each. On the same structures the error was 0.26 eV (77%) in HSE06-D3(BJ), 0.21 eV (62%) in rev-vdW-DF2, 0.19 eV (57%) in RPBE. An apparent activation energy of sticking is only a rough measure of the saddle's energy from the gas. RPBE has no dispersion term, so can put a state that dispersion binds, as it does a large adsorbed molecule, far too high. The methods' agreement is therefore also counted without it."], "members": [{"member": "the crystal's own, at the two atoms of one dimer (bare Si and bare Si)", "r²SCAN+rVV10": -0.13, "HSE06-D3(BJ)": -0.21, "rev-vdW-DF2": -0.06, "RPBE": 0.3}, {"member": "with its top layer of Ge, at the two atoms of one dimer (bare Ge and bare Ge)", "r²SCAN+rVV10": 0.23, "HSE06-D3(BJ)": 0.21, "rev-vdW-DF2": 0.35, "RPBE": 0.74}, {"member": "with its top three layers of Ge, at the two atoms of one dimer (bare Ge and bare Ge)", "note": "Its own record says why its value may be off, so it's left out here."}, {"member": "with its top two layers of Ge, at the two atoms of one dimer (bare Ge and bare Ge)", "r²SCAN+rVV10": 0.3, "HSE06-D3(BJ)": 0.29, "rev-vdW-DF2": 0.46, "RPBE": 0.85}], "agreement": {"margin": 0.03, "all methods but RPBE": {"on_each_member's_sign": {"agree": 3, "disagree": 0}, "on_each_pair's_order": {"agree": 3, "disagree": 0}}, "all methods": {"on_each_member's_sign": {"agree": 2, "disagree": 1}, "on_each_pair's_order": {"agree": 3, "disagree": 0}}, "HSE06-D3(BJ) against r²SCAN+rVV10": {"on_each_member's_sign": {"agree": 3, "disagree": 0}, "on_each_pair's_order": {"agree": 3, "disagree": 0}, "mean_difference": -0.0367, "mean_absolute_difference_as_percent_of_the_mean_size": 16.7, "mean_absolute_difference_in_changes_between_members_as_percent_of_their_mean_size": 16.3}, "rev-vdW-DF2 against r²SCAN+rVV10": {"on_each_member's_sign": {"agree": 3, "disagree": 0}, "on_each_pair's_order": {"agree": 3, "disagree": 0}, "mean_difference": 0.117, "mean_absolute_difference_as_percent_of_the_mean_size": 53.0, "mean_absolute_difference_in_changes_between_members_as_percent_of_their_mean_size": 20.9}, "RPBE against r²SCAN+rVV10": {"on_each_member's_sign": {"agree": 2, "disagree": 1}, "on_each_pair's_order": {"agree": 3, "disagree": 0}, "mean_difference": 0.497, "mean_absolute_difference_as_percent_of_the_mean_size": 225.8, "mean_absolute_difference_in_changes_between_members_as_percent_of_their_mean_size": 27.9}}}, {"quantity": "the adsorption energy, in eV", "methods_and_checks": ["Plane-wave PAW DFT on slabs in the DFT code, with no zero-point terms. A learned potential proposed the structures, r²SCAN+rVV10 converged them, and any other method is a single point on those. This sort of step missed our check against measurements. Against 3 measured activation energies of hydrides' and HCl's sticking on Si(001) and Ge(001), with zero-point terms added and the lowest of our mechanisms for each, r²SCAN+rVV10 was off by 0.33 eV on average (98% of their mean size), and too low in each. On the same structures the error was 0.26 eV (77%) in HSE06-D3(BJ), 0.21 eV (62%) in rev-vdW-DF2, 0.19 eV (57%) in RPBE. An apparent activation energy of sticking is only a rough measure of the saddle's energy from the gas. RPBE has no dispersion term, so can put a state that dispersion binds, as it does a large adsorbed molecule, far too high. The methods' agreement is therefore also counted without it."], "members": [{"member": "the crystal's own, at the two atoms of one dimer (bare Si and bare Si)", "r²SCAN+rVV10": -0.45, "HSE06-D3(BJ)": -0.54, "rev-vdW-DF2": -0.4, "RPBE": -0.04}, {"member": "with its top layer of Ge, at the two atoms of one dimer (bare Ge and bare Ge)", "r²SCAN+rVV10": -0.38, "HSE06-D3(BJ)": -0.46, "rev-vdW-DF2": -0.33, "RPBE": 0.03}, {"member": "with its top three layers of Ge, at the two atoms of one dimer (bare Ge and bare Ge)", "note": "Its own record lists a doubt.", "r²SCAN+rVV10": -0.44, "HSE06-D3(BJ)": -0.57, "rev-vdW-DF2": -0.36, "RPBE": 0.16}, {"member": "with its top two layers of Ge, at the two atoms of one dimer (bare Ge and bare Ge)", "r²SCAN+rVV10": -0.45, "HSE06-D3(BJ)": -0.57, "rev-vdW-DF2": -0.38, "RPBE": 0.14}], "agreement": {"margin": 0.03, "all methods but RPBE": {"on_each_member's_sign": {"agree": 4, "disagree": 0}, "on_each_pair's_order": {"agree": 2, "disagree": 0, "too_close_to_tell": 4}}, "all methods": {"on_each_member's_sign": {"agree": 1, "disagree": 2, "too_close_to_tell": 1}, "on_each_pair's_order": {"agree": 1, "disagree": 2, "too_close_to_tell": 3}}, "HSE06-D3(BJ) against r²SCAN+rVV10": {"on_each_member's_sign": {"agree": 4, "disagree": 0}, "on_each_pair's_order": {"agree": 3, "disagree": 0, "too_close_to_tell": 3}, "mean_difference": -0.105, "mean_absolute_difference_as_percent_of_the_mean_size": 24.4, "mean_absolute_difference_in_changes_between_members_as_percent_of_their_mean_size": 81.8}, "rev-vdW-DF2 against r²SCAN+rVV10": {"on_each_member's_sign": {"agree": 4, "disagree": 0}, "on_each_pair's_order": {"agree": 2, "disagree": 0, "too_close_to_tell": 4}, "mean_difference": 0.0625, "mean_absolute_difference_as_percent_of_the_mean_size": 14.5, "mean_absolute_difference_in_changes_between_members_as_percent_of_their_mean_size": 50.0}, "RPBE against r²SCAN+rVV10": {"on_each_member's_sign": {"agree": 1, "disagree": 2, "too_close_to_tell": 1}, "on_each_pair's_order": {"agree": 1, "disagree": 2, "too_close_to_tell": 3}, "mean_difference": 0.503, "mean_absolute_difference_as_percent_of_the_mean_size": 116.9, "mean_absolute_difference_in_changes_between_members_as_percent_of_their_mean_size": 340.9}}}, {"quantity": "the reaction energy, in eV", "methods_and_checks": ["Plane-wave PAW DFT on slabs in the DFT code, with no zero-point terms. A learned potential proposed the structures, r²SCAN+rVV10 converged them, and any other method is a single point on those. This sort of step missed our check against measurements. Against 3 measured activation energies of hydrides' and HCl's sticking on Si(001) and Ge(001), with zero-point terms added and the lowest of our mechanisms for each, r²SCAN+rVV10 was off by 0.33 eV on average (98% of their mean size), and too low in each. On the same structures the error was 0.26 eV (77%) in HSE06-D3(BJ), 0.21 eV (62%) in rev-vdW-DF2, 0.19 eV (57%) in RPBE. An apparent activation energy of sticking is only a rough measure of the saddle's energy from the gas. RPBE has no dispersion term, so can put a state that dispersion binds, as it does a large adsorbed molecule, far too high. The methods' agreement is therefore also counted without it."], "members": [{"member": "the crystal's own, at the two atoms of one dimer (bare Si and bare Si)", "r²SCAN+rVV10": -2.36, "HSE06-D3(BJ)": -2.41, "rev-vdW-DF2": -2.13, "RPBE": -1.77}, {"member": "with its top layer of Ge, at the two atoms of one dimer (bare Ge and bare Ge)", "r²SCAN+rVV10": -1.73, "HSE06-D3(BJ)": -1.81, "rev-vdW-DF2": -1.43, "RPBE": -1.03}, {"member": "with its top three layers of Ge, at the two atoms of one dimer (bare Ge and bare Ge)", "note": "Its own record lists a doubt.", "r²SCAN+rVV10": -1.66, "HSE06-D3(BJ)": -1.74, "rev-vdW-DF2": -1.29, "RPBE": -0.9}, {"member": "with its top two layers of Ge, at the two atoms of one dimer (bare Ge and bare Ge)", "r²SCAN+rVV10": -1.66, "HSE06-D3(BJ)": -1.74, "rev-vdW-DF2": -1.31, "RPBE": -0.91}], "agreement": {"margin": 0.03, "all methods but RPBE": {"on_each_member's_sign": {"agree": 4, "disagree": 0}, "on_each_pair's_order": {"agree": 5, "disagree": 0, "too_close_to_tell": 1}}, "all methods": {"on_each_member's_sign": {"agree": 4, "disagree": 0}, "on_each_pair's_order": {"agree": 5, "disagree": 0, "too_close_to_tell": 1}}, "HSE06-D3(BJ) against r²SCAN+rVV10": {"on_each_member's_sign": {"agree": 4, "disagree": 0}, "on_each_pair's_order": {"agree": 5, "disagree": 0, "too_close_to_tell": 1}, "mean_difference": -0.0725, "mean_absolute_difference_as_percent_of_the_mean_size": 3.9, "mean_absolute_difference_in_changes_between_members_as_percent_of_their_mean_size": 4.1}, "rev-vdW-DF2 against r²SCAN+rVV10": {"on_each_member's_sign": {"agree": 4, "disagree": 0}, "on_each_pair's_order": {"agree": 5, "disagree": 0, "too_close_to_tell": 1}, "mean_difference": 0.312, "mean_absolute_difference_as_percent_of_the_mean_size": 16.9, "mean_absolute_difference_in_changes_between_members_as_percent_of_their_mean_size": 21.7}, "RPBE against r²SCAN+rVV10": {"on_each_member's_sign": {"agree": 4, "disagree": 0}, "on_each_pair's_order": {"agree": 5, "disagree": 0, "too_close_to_tell": 1}, "mean_difference": 0.7, "mean_absolute_difference_as_percent_of_the_mean_size": 37.8, "mean_absolute_difference_in_changes_between_members_as_percent_of_their_mean_size": 25.8}}}]}